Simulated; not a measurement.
{"series": "On MnCl₂(10-14), one Mn atom takes one OiPr after another", "what_changes": "their number", "about": "These values are gathered from the members' own records, and the series may have further members that aren't given here. A pair of members is compared in the methods that have both. The methods disagree on it if two put it in opposite orders, each by more than any stated margin, and it's otherwise too close to tell if one is within that margin. Signs are counted likewise. A percentage is null where the mean size is within the margin. Agreement between methods doesn't show that they're right.", "quantities": [{"quantity": "the energy to take up the last ligand from its acid, in eV", "methods_and_checks": ["A model of a step in thermal atomic layer etching. Materials and reagents are varied systematically, so this pair needn't be a known or workable etch. Each value is the energy of its equation's right side less the left, so a large positive one is a very unfavourable step. What isn't in square brackets is a gas. Each gas is the one written molecule, though some would condense or form dimers, as those of Al and Ga do strongly. Plane-wave PAW DFT, with no zero-point terms. Learned potentials proposed the structures, r²SCAN+rVV10 converged them, and any other method is a single point on those. RPBE has no dispersion term, so can put a state that dispersion binds, as it does a large adsorbed molecule, far too high. This sort missed our check against the temperatures at which chlorosilanes and TiCl₄ begin to etch fluoride powders, which tests only an order. Over 17 cases, the energy of an atom's whole removal from one flat face in r²SCAN+rVV10 put 28 of 38 like pairs (74%) in the measured order, where the mark was 75% and chance gives 50%. Those cases rest on seven slabs, and no other ligand or sort of surface was tested. With two or more ligands on the atom, one search alone can miss a far lower form. "], "members": [{"member": "1", "note": "[surface] + iPrOH → [Mn with 1 OiPr] + HCl. OiPr is isopropoxide.", "r²SCAN+rVV10": 0.48, "HSE06-D3(BJ)": 0.59, "rev-vdW-DF2": 0.49, "RPBE": 1.16, "ωB97M-V": 0.44}, {"member": "2", "note": "[Mn with 1 OiPr] + iPrOH → [Mn with 2 OiPr] + HCl. OiPr is isopropoxide.", "r²SCAN+rVV10": 0.51, "HSE06-D3(BJ)": 0.57, "rev-vdW-DF2": 0.47, "RPBE": 0.98, "ωB97M-V": 0.5}], "agreement": {"margin": 0.03, "all methods but RPBE": {"on_each_member's_sign": {"agree": 2, "disagree": 0}, "on_each_pair's_order": {"agree": 0, "disagree": 0, "too_close_to_tell": 1}}, "all methods": {"on_each_member's_sign": {"agree": 2, "disagree": 0}, "on_each_pair's_order": {"agree": 0, "disagree": 1}}, "HSE06-D3(BJ) against r²SCAN+rVV10": {"on_each_member's_sign": {"agree": 2, "disagree": 0}, "on_each_pair's_order": {"agree": 0, "disagree": 0, "too_close_to_tell": 1}, "mean_difference": 0.085, "mean_absolute_difference_as_percent_of_the_mean_size": 17.2, "mean_absolute_difference_in_changes_between_members_as_percent_of_their_mean_size": 166.7}, "rev-vdW-DF2 against r²SCAN+rVV10": {"on_each_member's_sign": {"agree": 2, "disagree": 0}, "on_each_pair's_order": {"agree": 0, "disagree": 0, "too_close_to_tell": 1}, "mean_difference": -0.015, "mean_absolute_difference_as_percent_of_the_mean_size": 5.1, "mean_absolute_difference_in_changes_between_members_as_percent_of_their_mean_size": 166.7}, "ωB97M-V against r²SCAN+rVV10": {"on_each_member's_sign": {"agree": 2, "disagree": 0}, "on_each_pair's_order": {"agree": 0, "disagree": 0, "too_close_to_tell": 1}, "mean_difference": -0.025, "mean_absolute_difference_as_percent_of_the_mean_size": 5.1, "mean_absolute_difference_in_changes_between_members_as_percent_of_their_mean_size": 100.0}, "RPBE against r²SCAN+rVV10": {"on_each_member's_sign": {"agree": 2, "disagree": 0}, "on_each_pair's_order": {"agree": 0, "disagree": 0, "too_close_to_tell": 1}, "mean_difference": 0.575, "mean_absolute_difference_as_percent_of_the_mean_size": 116.2, "mean_absolute_difference_in_changes_between_members_as_percent_of_their_mean_size": 700.0}}}, {"quantity": "the energy for the atom to leave with its ligands, in eV", "methods_and_checks": ["A model of a step in thermal atomic layer etching. Materials and reagents are varied systematically, so this pair needn't be a known or workable etch. Each value is the energy of its equation's right side less the left, so a large positive one is a very unfavourable step. What isn't in square brackets is a gas. Each gas is the one written molecule, though some would condense or form dimers, as those of Al and Ga do strongly. Plane-wave PAW DFT, with no zero-point terms. Learned potentials proposed the structures, r²SCAN+rVV10 converged them, and any other method is a single point on those. RPBE has no dispersion term, so can put a state that dispersion binds, as it does a large adsorbed molecule, far too high. This sort missed our check against the temperatures at which chlorosilanes and TiCl₄ begin to etch fluoride powders, which tests only an order. Over 17 cases, the energy of an atom's whole removal from one flat face in r²SCAN+rVV10 put 28 of 38 like pairs (74%) in the measured order, where the mark was 75% and chance gives 50%. Those cases rest on seven slabs, and no other ligand or sort of surface was tested. With two or more ligands on the atom, one search alone can miss a far lower form. "], "members": [{"member": "1", "note": "[Mn with 1 OiPr] → [vacancy] + MnCl(OiPr).", "r²SCAN+rVV10": 3.13, "HSE06-D3(BJ)": 3.3, "rev-vdW-DF2": 2.5, "RPBE": 0.71, "ωB97M-V": 3.53}, {"member": "2", "note": "[Mn with 2 OiPr] → [vacancy] + Mn(OiPr)₂.", "r²SCAN+rVV10": 3.52, "HSE06-D3(BJ)": 3.69, "rev-vdW-DF2": 2.83, "RPBE": 0.64, "ωB97M-V": 4.0}], "agreement": {"margin": 0.03, "all methods but RPBE": {"on_each_member's_sign": {"agree": 2, "disagree": 0}, "on_each_pair's_order": {"agree": 1, "disagree": 0}}, "all methods": {"on_each_member's_sign": {"agree": 2, "disagree": 0}, "on_each_pair's_order": {"agree": 0, "disagree": 1}}, "HSE06-D3(BJ) against r²SCAN+rVV10": {"on_each_member's_sign": {"agree": 2, "disagree": 0}, "on_each_pair's_order": {"agree": 1, "disagree": 0}, "mean_difference": 0.17, "mean_absolute_difference_as_percent_of_the_mean_size": 5.1, "mean_absolute_difference_in_changes_between_members_as_percent_of_their_mean_size": 0.0}, "rev-vdW-DF2 against r²SCAN+rVV10": {"on_each_member's_sign": {"agree": 2, "disagree": 0}, "on_each_pair's_order": {"agree": 1, "disagree": 0}, "mean_difference": -0.66, "mean_absolute_difference_as_percent_of_the_mean_size": 19.8, "mean_absolute_difference_in_changes_between_members_as_percent_of_their_mean_size": 15.4}, "ωB97M-V against r²SCAN+rVV10": {"on_each_member's_sign": {"agree": 2, "disagree": 0}, "on_each_pair's_order": {"agree": 1, "disagree": 0}, "mean_difference": 0.44, "mean_absolute_difference_as_percent_of_the_mean_size": 13.2, "mean_absolute_difference_in_changes_between_members_as_percent_of_their_mean_size": 20.5}, "RPBE against r²SCAN+rVV10": {"on_each_member's_sign": {"agree": 2, "disagree": 0}, "on_each_pair's_order": {"agree": 0, "disagree": 1}, "mean_difference": -2.65, "mean_absolute_difference_as_percent_of_the_mean_size": 79.7, "mean_absolute_difference_in_changes_between_members_as_percent_of_their_mean_size": 117.9}}}, {"quantity": "the energy of the whole removal from this site, in eV", "methods_and_checks": ["A model of a step in thermal atomic layer etching. Materials and reagents are varied systematically, so this pair needn't be a known or workable etch. Each value is the energy of its equation's right side less the left, so a large positive one is a very unfavourable step. What isn't in square brackets is a gas. Each gas is the one written molecule, though some would condense or form dimers, as those of Al and Ga do strongly. Plane-wave PAW DFT, with no zero-point terms. Learned potentials proposed the structures, r²SCAN+rVV10 converged them, and any other method is a single point on those. RPBE has no dispersion term, so can put a state that dispersion binds, as it does a large adsorbed molecule, far too high. This sort missed our check against the temperatures at which chlorosilanes and TiCl₄ begin to etch fluoride powders, which tests only an order. Over 17 cases, the energy of an atom's whole removal from one flat face in r²SCAN+rVV10 put 28 of 38 like pairs (74%) in the measured order, where the mark was 75% and chance gives 50%. Those cases rest on seven slabs, and no other ligand or sort of surface was tested. With two or more ligands on the atom, one search alone can miss a far lower form. "], "members": [{"member": "1", "note": "[surface] + iPrOH → [vacancy] + MnCl(OiPr) + HCl.", "r²SCAN+rVV10": 3.61, "HSE06-D3(BJ)": 3.89, "rev-vdW-DF2": 2.99, "RPBE": 1.86, "ωB97M-V": 3.96}, {"member": "2", "note": "[surface] + 2 iPrOH → [vacancy] + Mn(OiPr)₂ + 2 HCl.", "r²SCAN+rVV10": 4.51, "HSE06-D3(BJ)": 4.85, "rev-vdW-DF2": 3.78, "RPBE": 2.78, "ωB97M-V": 4.94}], "agreement": {"margin": 0.03, "all methods but RPBE": {"on_each_member's_sign": {"agree": 2, "disagree": 0}, "on_each_pair's_order": {"agree": 1, "disagree": 0}}, "all methods": {"on_each_member's_sign": {"agree": 2, "disagree": 0}, "on_each_pair's_order": {"agree": 1, "disagree": 0}}, "HSE06-D3(BJ) against r²SCAN+rVV10": {"on_each_member's_sign": {"agree": 2, "disagree": 0}, "on_each_pair's_order": {"agree": 1, "disagree": 0}, "mean_difference": 0.31, "mean_absolute_difference_as_percent_of_the_mean_size": 7.6, "mean_absolute_difference_in_changes_between_members_as_percent_of_their_mean_size": 6.7}, "rev-vdW-DF2 against r²SCAN+rVV10": {"on_each_member's_sign": {"agree": 2, "disagree": 0}, "on_each_pair's_order": {"agree": 1, "disagree": 0}, "mean_difference": -0.675, "mean_absolute_difference_as_percent_of_the_mean_size": 16.6, "mean_absolute_difference_in_changes_between_members_as_percent_of_their_mean_size": 12.2}, "ωB97M-V against r²SCAN+rVV10": {"on_each_member's_sign": {"agree": 2, "disagree": 0}, "on_each_pair's_order": {"agree": 1, "disagree": 0}, "mean_difference": 0.39, "mean_absolute_difference_as_percent_of_the_mean_size": 9.6, "mean_absolute_difference_in_changes_between_members_as_percent_of_their_mean_size": 8.9}, "RPBE against r²SCAN+rVV10": {"on_each_member's_sign": {"agree": 2, "disagree": 0}, "on_each_pair's_order": {"agree": 1, "disagree": 0}, "mean_difference": -1.74, "mean_absolute_difference_as_percent_of_the_mean_size": 42.9, "mean_absolute_difference_in_changes_between_members_as_percent_of_their_mean_size": 2.2}}}, {"quantity": "the energy of the whole removal from the bulk crystal, in eV", "methods_and_checks": ["A model of a step in thermal atomic layer etching. Materials and reagents are varied systematically, so this pair needn't be a known or workable etch. Each value is the energy of its equation's right side less the left, so a large positive one is a very unfavourable step. What isn't in square brackets is a gas. Each gas is the one written molecule, though some would condense or form dimers, as those of Al and Ga do strongly. Plane-wave PAW DFT, with no zero-point terms. Learned potentials proposed the structures, r²SCAN+rVV10 converged them, and any other method is a single point on those. RPBE has no dispersion term, so can put a state that dispersion binds, as it does a large adsorbed molecule, far too high. This sort missed our check against the temperatures at which chlorosilanes and TiCl₄ begin to etch fluoride powders, which tests only an order. Over 17 cases, the energy of an atom's whole removal from one flat face in r²SCAN+rVV10 put 28 of 38 like pairs (74%) in the measured order, where the mark was 75% and chance gives 50%. Those cases rest on seven slabs, and no other ligand or sort of surface was tested. With two or more ligands on the atom, one search alone can miss a far lower form. "], "members": [{"member": "1", "note": "[Mn's share of the crystal] + iPrOH → MnCl(OiPr) + HCl.", "r²SCAN+rVV10": 3.1, "HSE06-D3(BJ)": 3.28, "rev-vdW-DF2": 2.58, "RPBE": 1.66, "ωB97M-V": 3.35}, {"member": "2", "note": "[Mn's share of the crystal] + 2 iPrOH → Mn(OiPr)₂ + 2 HCl.", "r²SCAN+rVV10": 3.99, "HSE06-D3(BJ)": 4.25, "rev-vdW-DF2": 3.37, "RPBE": 2.57, "ωB97M-V": 4.32}], "agreement": {"margin": 0.03, "all methods but RPBE": {"on_each_member's_sign": {"agree": 2, "disagree": 0}, "on_each_pair's_order": {"agree": 1, "disagree": 0}}, "all methods": {"on_each_member's_sign": {"agree": 2, "disagree": 0}, "on_each_pair's_order": {"agree": 1, "disagree": 0}}, "HSE06-D3(BJ) against r²SCAN+rVV10": {"on_each_member's_sign": {"agree": 2, "disagree": 0}, "on_each_pair's_order": {"agree": 1, "disagree": 0}, "mean_difference": 0.22, "mean_absolute_difference_as_percent_of_the_mean_size": 6.2, "mean_absolute_difference_in_changes_between_members_as_percent_of_their_mean_size": 9.0}, "rev-vdW-DF2 against r²SCAN+rVV10": {"on_each_member's_sign": {"agree": 2, "disagree": 0}, "on_each_pair's_order": {"agree": 1, "disagree": 0}, "mean_difference": -0.57, "mean_absolute_difference_as_percent_of_the_mean_size": 16.1, "mean_absolute_difference_in_changes_between_members_as_percent_of_their_mean_size": 11.2}, "ωB97M-V against r²SCAN+rVV10": {"on_each_member's_sign": {"agree": 2, "disagree": 0}, "on_each_pair's_order": {"agree": 1, "disagree": 0}, "mean_difference": 0.29, "mean_absolute_difference_as_percent_of_the_mean_size": 8.2, "mean_absolute_difference_in_changes_between_members_as_percent_of_their_mean_size": 9.0}, "RPBE against r²SCAN+rVV10": {"on_each_member's_sign": {"agree": 2, "disagree": 0}, "on_each_pair's_order": {"agree": 1, "disagree": 0}, "mean_difference": -1.43, "mean_absolute_difference_as_percent_of_the_mean_size": 40.3, "mean_absolute_difference_in_changes_between_members_as_percent_of_their_mean_size": 2.2}}}]}